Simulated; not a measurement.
{"formula": "RbClO3", "space_group": "R3m", "property": "the optical frequencies, with the atoms that move in each", "method": {"name": "lattice dynamics at Γ, starting from the crystal as relaxed in MS2", "program": "VASP 6.6.1", "run_in": "MS2", "as_run": ["VASP calculated the vibrations at Γ from displacements in MS2, for the relaxed crystal."], "in_general": "The harmonic frequencies at the zone centre of the primitive cell are calculated in the ground state's own method and magnetic order, for a metal or an insulator. They leave out the longitudinal shift, anharmonicity and the rest of the zone, so they can't show that a crystal is stable. Against 15 or more crystals' measurements, r²SCAN's and HSE06's highest frequency was typically 2 or 3% off, more if soft. Our DFT code gives the force constants, or VASP the forces on displaced atoms, from which our own scripts take them. The scripts impose the crystal's symmetry and the acoustic sum rule, and find the modes."}, "notes": ["VASP calculated the vibrations at Γ from displacements in MS2, for the relaxed crystal."], "values": {"lowest_optical_vibration_at_Γ_in_cm⁻¹": 71, "highest_vibration_at_Γ_without_the_longitudinal_shift_in_cm⁻¹": 915}, "structure": {"cell": {"a": 6.074, "c": 8.258}, "sites": [["Rb", "3a", 0, 0, 0], ["Cl", "3a", 0, 0, 0.4685], ["O", "9b", 0.1315, 0.8685, 0.3991]], "relaxed_in": "MS2", "starting_structure": "a measured one from the Crystallography Open Database"}, "notes_on_the_results": {"notes": ["Optical vibrations at Γ in cm⁻¹, each with the element that has the largest share of its kinetic energy: 71 (49% Rb), 94 (×2, 49% Rb), 118 (100% O), 139 (×2, 92% O), 472 (×2, 87% O), 598 (70% O), 905 (72% O), 915 (×2, 61% O). In a polar crystal these are the transverse frequencies.", "Each element's frequency in cm⁻¹, if one of its atoms moved in every primitive cell, all in step, with the other atoms held, as a root mean square over sites and directions: Rb 62, Cl 591 and O 507. The root mean square of all the frequencies at Γ, with the three acoustic ones as zero, is 474 cm⁻¹."]}, "run_times": {"this_calculation": ["VASP, MS2 forces in one displaced cell for Γ phonons, 8 runs (5 atoms, 108 k-points): 22 to 76 s each on 16 vCPUs, summing to 4.8 min."]}}